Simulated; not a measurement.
{"series": "exchange with a surface group, as the crystal changes (reaction: GeH₄(g) + H* → GeH₃* + H₂(g); face: (110); cover of the other sites: H)", "what_changes": "the crystal", "about": "These values are gathered from the members' own records, and the series may have further members that aren't given here. A pair of members is compared in the methods that have both. The methods disagree on it if two put it in opposite orders, each by more than any stated margin, and it's otherwise too close to tell if one is within that margin. Signs are counted likewise. A percentage is null where the mean size is within the margin. Agreement between methods doesn't show that they're right.", "quantities": [{"quantity": "the largest rise on the whole way from the reactants to the products, any desorption included, in eV", "methods_and_checks": ["Plane-wave PAW DFT on slabs in the DFT code, with no zero-point terms. A learned potential proposed the structures, r²SCAN+rVV10 converged them, and any other method is a single point on those. This sort of step hasn't been checked against measurements. Where 17 of our saddles' energies from the gas were set against experiments, mostly for small molecules on silicon and metals, r²SCAN+rVV10 was off by 0.38 eV on average (70% of their mean size), and too low in 16. On the same structures the error was 0.30 eV (55%) in rev-vdW-DF2, 0.28 eV (51%) in RPBE. RPBE has no dispersion term, so can put a state that dispersion binds, as it does a large adsorbed molecule, far too high. The methods' agreement is therefore also counted without it. A value “on a cluster” is a hybrid's on the slab, corrected to the named method on a cluster that is cut from it, and so isn't independent of that hybrid's."], "members": [{"member": "Ge, at a surface Ge atom", "note": "Its own record lists a doubt. One of its bonds parts where no saddle was located, so its value may be too low.", "r²SCAN+rVV10": 2.06, "CCSD(T) on a cluster": 2.21, "HSE06-D3(BJ)": 2.14, "rev-vdW-DF2": 1.92, "RPBE": 2.08, "ωB97M-V": 2.24}, {"member": "Si, at a surface Si atom", "r²SCAN+rVV10": 2.07, "CCSD(T) on a cluster": 2.22, "HSE06-D3(BJ)": 2.15, "rev-vdW-DF2": 1.93, "RPBE": 2.07, "ωB97M-V": 2.24}], "agreement": {"margin": 0.03, "all methods but CCSD(T) on a cluster and RPBE": {"on_each_member's_sign": {"agree": 2, "disagree": 0}, "on_each_pair's_order": {"agree": 0, "disagree": 0, "too_close_to_tell": 1}}, "all methods": {"on_each_member's_sign": {"agree": 2, "disagree": 0}, "on_each_pair's_order": {"agree": 0, "disagree": 0, "too_close_to_tell": 1}}, "HSE06-D3(BJ) against r²SCAN+rVV10": {"on_each_member's_sign": {"agree": 2, "disagree": 0}, "on_each_pair's_order": {"agree": 0, "disagree": 0, "too_close_to_tell": 1}, "mean_difference": 0.08, "mean_absolute_difference_as_percent_of_the_mean_size": 3.9, "mean_absolute_difference_in_changes_between_members_as_percent_of_their_mean_size": null}, "rev-vdW-DF2 against r²SCAN+rVV10": {"on_each_member's_sign": {"agree": 2, "disagree": 0}, "on_each_pair's_order": {"agree": 0, "disagree": 0, "too_close_to_tell": 1}, "mean_difference": -0.14, "mean_absolute_difference_as_percent_of_the_mean_size": 6.8, "mean_absolute_difference_in_changes_between_members_as_percent_of_their_mean_size": null}, "ωB97M-V against r²SCAN+rVV10": {"on_each_member's_sign": {"agree": 2, "disagree": 0}, "on_each_pair's_order": {"agree": 0, "disagree": 0, "too_close_to_tell": 1}, "mean_difference": 0.175, "mean_absolute_difference_as_percent_of_the_mean_size": 8.5, "mean_absolute_difference_in_changes_between_members_as_percent_of_their_mean_size": null}, "CCSD(T) on a cluster against r²SCAN+rVV10": {"on_each_member's_sign": {"agree": 2, "disagree": 0}, "on_each_pair's_order": {"agree": 0, "disagree": 0, "too_close_to_tell": 1}, "mean_difference": 0.15, "mean_absolute_difference_as_percent_of_the_mean_size": 7.3, "mean_absolute_difference_in_changes_between_members_as_percent_of_their_mean_size": null}, "RPBE against r²SCAN+rVV10": {"on_each_member's_sign": {"agree": 2, "disagree": 0}, "on_each_pair's_order": {"agree": 0, "disagree": 0, "too_close_to_tell": 1}, "mean_difference": 0.01, "mean_absolute_difference_as_percent_of_the_mean_size": 0.5, "mean_absolute_difference_in_changes_between_members_as_percent_of_their_mean_size": null}}}, {"quantity": "the adsorption energy, in eV", "methods_and_checks": ["Plane-wave PAW DFT on slabs in the DFT code, with no zero-point terms. A learned potential proposed the structures, r²SCAN+rVV10 converged them, and any other method is a single point on those. This sort of step hasn't been checked against measurements. Where 17 of our saddles' energies from the gas were set against experiments, mostly for small molecules on silicon and metals, r²SCAN+rVV10 was off by 0.38 eV on average (70% of their mean size), and too low in 16. On the same structures the error was 0.30 eV (55%) in rev-vdW-DF2, 0.28 eV (51%) in RPBE. RPBE has no dispersion term, so can put a state that dispersion binds, as it does a large adsorbed molecule, far too high. The methods' agreement is therefore also counted without it. A value “on a cluster” is a hybrid's on the slab, corrected to the named method on a cluster that is cut from it, and so isn't independent of that hybrid's."], "members": [{"member": "Ge, at a surface Ge atom", "note": "Its own record lists a doubt.", "r²SCAN+rVV10": -0.14, "CCSD(T) on a cluster": -0.17, "HSE06-D3(BJ)": -0.22, "rev-vdW-DF2": -0.14, "RPBE": 0.08, "ωB97M-V": -0.17}, {"member": "Si, at a surface Si atom", "r²SCAN+rVV10": -0.15, "CCSD(T) on a cluster": -0.18, "HSE06-D3(BJ)": -0.22, "rev-vdW-DF2": -0.15, "RPBE": 0.09, "ωB97M-V": -0.19}], "agreement": {"margin": 0.03, "all methods but CCSD(T) on a cluster and RPBE": {"on_each_member's_sign": {"agree": 2, "disagree": 0}, "on_each_pair's_order": {"agree": 0, "disagree": 0, "too_close_to_tell": 1}}, "all methods": {"on_each_member's_sign": {"agree": 0, "disagree": 2}, "on_each_pair's_order": {"agree": 0, "disagree": 0, "too_close_to_tell": 1}}, "HSE06-D3(BJ) against r²SCAN+rVV10": {"on_each_member's_sign": {"agree": 2, "disagree": 0}, "on_each_pair's_order": {"agree": 0, "disagree": 0, "too_close_to_tell": 1}, "mean_difference": -0.075, "mean_absolute_difference_as_percent_of_the_mean_size": 51.7, "mean_absolute_difference_in_changes_between_members_as_percent_of_their_mean_size": null}, "rev-vdW-DF2 against r²SCAN+rVV10": {"on_each_member's_sign": {"agree": 2, "disagree": 0}, "on_each_pair's_order": {"agree": 0, "disagree": 0, "too_close_to_tell": 1}, "mean_difference": 0.0, "mean_absolute_difference_as_percent_of_the_mean_size": 0.0, "mean_absolute_difference_in_changes_between_members_as_percent_of_their_mean_size": null}, "ωB97M-V against r²SCAN+rVV10": {"on_each_member's_sign": {"agree": 2, "disagree": 0}, "on_each_pair's_order": {"agree": 0, "disagree": 0, "too_close_to_tell": 1}, "mean_difference": -0.035, "mean_absolute_difference_as_percent_of_the_mean_size": 24.1, "mean_absolute_difference_in_changes_between_members_as_percent_of_their_mean_size": null}, "CCSD(T) on a cluster against r²SCAN+rVV10": {"on_each_member's_sign": {"agree": 2, "disagree": 0}, "on_each_pair's_order": {"agree": 0, "disagree": 0, "too_close_to_tell": 1}, "mean_difference": -0.03, "mean_absolute_difference_as_percent_of_the_mean_size": 20.7, "mean_absolute_difference_in_changes_between_members_as_percent_of_their_mean_size": null}, "RPBE against r²SCAN+rVV10": {"on_each_member's_sign": {"agree": 0, "disagree": 2}, "on_each_pair's_order": {"agree": 0, "disagree": 0, "too_close_to_tell": 1}, "mean_difference": 0.23, "mean_absolute_difference_as_percent_of_the_mean_size": 158.6, "mean_absolute_difference_in_changes_between_members_as_percent_of_their_mean_size": null}}}, {"quantity": "the reaction energy, in eV", "methods_and_checks": ["Plane-wave PAW DFT on slabs in the DFT code, with no zero-point terms. A learned potential proposed the structures, r²SCAN+rVV10 converged them, and any other method is a single point on those. This sort of step hasn't been checked against measurements. Where 17 of our saddles' energies from the gas were set against experiments, mostly for small molecules on silicon and metals, r²SCAN+rVV10 was off by 0.38 eV on average (70% of their mean size), and too low in 16. On the same structures the error was 0.30 eV (55%) in rev-vdW-DF2, 0.28 eV (51%) in RPBE. RPBE has no dispersion term, so can put a state that dispersion binds, as it does a large adsorbed molecule, far too high. The methods' agreement is therefore also counted without it. A value “on a cluster” is a hybrid's on the slab, corrected to the named method on a cluster that is cut from it, and so isn't independent of that hybrid's."], "members": [{"member": "Ge, at a surface Ge atom", "note": "Its own record lists a doubt.", "r²SCAN+rVV10": -0.37, "CCSD(T) on a cluster": -0.39, "HSE06-D3(BJ)": -0.48, "rev-vdW-DF2": -0.4, "RPBE": -0.08, "ωB97M-V": -0.34}, {"member": "Si, at a surface Si atom", "r²SCAN+rVV10": -0.22, "CCSD(T) on a cluster": -0.22, "HSE06-D3(BJ)": -0.33, "rev-vdW-DF2": -0.25, "RPBE": 0.09, "ωB97M-V": -0.18}], "agreement": {"margin": 0.03, "all methods but CCSD(T) on a cluster and RPBE": {"on_each_member's_sign": {"agree": 2, "disagree": 0}, "on_each_pair's_order": {"agree": 1, "disagree": 0}}, "all methods": {"on_each_member's_sign": {"agree": 1, "disagree": 1}, "on_each_pair's_order": {"agree": 1, "disagree": 0}}, "HSE06-D3(BJ) against r²SCAN+rVV10": {"on_each_member's_sign": {"agree": 2, "disagree": 0}, "on_each_pair's_order": {"agree": 1, "disagree": 0}, "mean_difference": -0.11, "mean_absolute_difference_as_percent_of_the_mean_size": 37.3, "mean_absolute_difference_in_changes_between_members_as_percent_of_their_mean_size": 0.0}, "rev-vdW-DF2 against r²SCAN+rVV10": {"on_each_member's_sign": {"agree": 2, "disagree": 0}, "on_each_pair's_order": {"agree": 1, "disagree": 0}, "mean_difference": -0.03, "mean_absolute_difference_as_percent_of_the_mean_size": 10.2, "mean_absolute_difference_in_changes_between_members_as_percent_of_their_mean_size": 0.0}, "ωB97M-V against r²SCAN+rVV10": {"on_each_member's_sign": {"agree": 2, "disagree": 0}, "on_each_pair's_order": {"agree": 1, "disagree": 0}, "mean_difference": 0.035, "mean_absolute_difference_as_percent_of_the_mean_size": 11.9, "mean_absolute_difference_in_changes_between_members_as_percent_of_their_mean_size": 6.7}, "CCSD(T) on a cluster against r²SCAN+rVV10": {"on_each_member's_sign": {"agree": 2, "disagree": 0}, "on_each_pair's_order": {"agree": 1, "disagree": 0}, "mean_difference": -0.01, "mean_absolute_difference_as_percent_of_the_mean_size": 3.4, "mean_absolute_difference_in_changes_between_members_as_percent_of_their_mean_size": 13.3}, "RPBE against r²SCAN+rVV10": {"on_each_member's_sign": {"agree": 1, "disagree": 1}, "on_each_pair's_order": {"agree": 1, "disagree": 0}, "mean_difference": 0.3, "mean_absolute_difference_as_percent_of_the_mean_size": 101.7, "mean_absolute_difference_in_changes_between_members_as_percent_of_their_mean_size": 13.3}}}]}